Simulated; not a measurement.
{"formula": "Ba2AgSb", "space_group": "Fm-3m", "property": "point defect", "of": {"defect": "Ba vacancy"}, "method": {"name": "HSE06 supercell at one k-point, with the atoms held where r²SCAN+rVV10 left them after a search in PBEsol, and corrected for its size", "program": "VASP 6.6.1, with our DFT code for the band gap and the permittivities, and pydefect 0.10.1 for the correction"}, "notes": ["Charges from +2 to −2 were calculated, in a supercell of 48 atoms whose images lie 11.7 Å apart. There, at one mean-value k-point, away from Γ, VASP relaxed eight defect structures with PBEsol, and then, with r²SCAN+rVV10, the best at each charge that the defect held. A relaxation stops, often at its first step in the second functional, once it is predicted to gain under 4 meV more in the first or 8 meV in the second, and that gain is counted. One that runs out of steps may have up to 50 meV left. The size correction (after Kumagai and Oba) uses a static permittivity of 34.", "VASP then ran HSE06 on one of the defect's structures and on the perfect cell, with the atoms held. Those are the states that were stable in r²SCAN or might become so, and the hybrid hasn't tested any other charge. The valence-band top is the perfect cell's highest level, moved by r²SCAN's step from its k-point to the true top, and the gap of 0.5 eV is HSE06's by our DFT code. These values leave out spin–orbit coupling, which hardly changes the ground state's gap."], "caution": "Some of these results are doubtful; see the notes after them.", "values": {"host_band_gap_eV": 0.48, "stable_charges": null, "transition_levels": [{"charges": "0/-1", "above_valence_band_eV": null, "below_conduction_band_eV": null}, {"charges": "-1/-2", "above_valence_band_eV": null, "below_conduction_band_eV": null}]}, "structure": {"cell": {"a": 8.259}, "sites": [["Ba", "8c", 0.25, 0.25, 0.25], ["Ag", "4a", 0, 0, 0], ["Sb", "4b", 0.5, 0.5, 0.5]], "relaxed_in": "r²SCAN+rVV10", "starting_structure": "a calculated one from the Alexandria database"}, "ground_state": {"method": "r²SCAN+rVV10", "program": "our DFT code", "energy_above_hull_meV_per_atom": 48, "magnetic_order": "none"}, "notes_on_the_results": {"notes": ["As the Fermi level rises through the gap, the defect's charge seems to go from 0 to −1, then −2. (0/−1) isn't settled: at a charge of 0, a further hole may well be held like the one before it, but this method can't show by how much. (−1/−2) isn't settled: at a charge of −1, its hole might trap itself in so polar a crystal, and no distortion that would trap it was calculated. It isn't known whether the defect can turn positive.", "Counting from the valence-band top, the study from r²SCAN+rVV10's energies, in the same gap, has (0/−1) not settled; (−1/−2) not settled. Not all of that study's levels are settled.", "At a charge of −2, its 4 nearest Ag (at first 3.58 Å away) move about 0.2 Å outwards, its 4 nearest Sb (at first 3.58 Å away) move about 0.1 Å outwards, and its 6 nearest Ba (at first 4.13 Å away) move about 0.3 Å inwards.", "The remaining notes are on the crystal's structure and ground state.", "In r²SCAN+rVV10, a gap as narrow as this crystal's is often half the real one, or less."], "on_the_method": {"known_error": "This sort of defect wasn't checked systematically, but donors' levels deeper than 0.1 eV were 0.3 eV from measured ones on average, and anion vacancies' 0.5 eV."}}, "run_times": {"this_property": ["Our DFT code, r²SCAN single point, 2 runs (4 atoms): 5 s (4×4×4 k-mesh) and 6 s (7×7×7 k-mesh) on 4 vCPUs (AMD EPYC).", "Our DFT code, r²SCAN single point with band energies, 4 runs (4 atoms, 6×6×6 k-mesh): from 5 s (bands at 7 k-points) to 8 s (bands at 49 k-points) on 4 vCPUs (AMD EPYC), summing to 26 s.", "Our DFT code, HSE06 single point with band energies (4 atoms, 5×5×5 k-mesh, bands at 5 k-points): 57 s on 16 vCPUs (AMD EPYC).", "Our DFT code, r²SCAN single point with band energies (4 atoms, 5×5×5 k-mesh, bands at 4 k-points): 5 s on 4 vCPUs (Intel Xeon).", "Our DFT code, r²SCAN DFPT Γ-point phonons, permittivity and Born charges with their ground state (4 atoms, 6×6×6 k-mesh, 9×9×9 k-mesh for the density and further k-points of its own for the field's response): 98 s on 4 vCPUs (Intel Xeon).", "pydefect, finite-size charge corrections, 8 runs: 2 to 3 s each on 4 vCPUs, summing to 18 s.", "Its runs, timed or not, include those on the perfect crystal, and the semilocal search for the defect's structures."]}}